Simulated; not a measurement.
{"formula": "HfRh4Zn2Al", "space_group": "P4/mmm", "property": "orbital make-up of the electronic states", "method": {"name": "r²SCAN, with Löwdin's projections of the states", "program": "our DFT code", "known_error": "In our tests on 61 crystals, our DFT code and VASP agreed within 0.05 eV on a centre and 1 point on a share nine times in ten, but another choice of orbitals often changes a share by 10 to 60% of itself, and typically moves a centre by 0.1 eV, or by 0.3 for an early metal's d and 0.7 for a metal's p."}, "notes": ["Our DFT code projects the states on free atoms' orbitals, made orthogonal by Löwdin's method, and our own script averages over energy, so counts and shares are approximate.", "A shell's centre is the mean energy of the middle 80% of its filled states, over all its element's atoms, and its marks are the means around their 10% and 90% points. Its count includes its share of the bonds, so a formally empty shell has one too.", "In our tests against measurement (in arXiv:1505.05245 and arXiv:2007.11150), r²SCAN put the d states of Zn and Cd 1.6 to 3.2 eV too high.", "Energies are from the Fermi level, and states are counted down to −12 eV, or −17 for Hf 5d, Zn 3d and Al 3p. A shell may have gaps between its marks, so its centre is a mean and needn't be a level. Weight in a distant band can pull a mark far out, and the centre too.", "Densities of states are of both spins, and are converged to about 5%, except beside narrow peaks and in dips. Those at the Fermi level are averaged over about 0.1 eV, so beside a steep edge they take in its tail.", "The rest of the states lies in shells that aren't named, such as most elements' outer s, or in no orbital, as between the atoms. Most metals' empty p shells aren't projected on, so their neighbours' counts and shares take in part of that weight.", "These states are calculated without spin–orbit coupling, which would split Hf 5d."], "values": {"filled_shells": {"Hf 5d": {"electrons_per_atom": 3.0, "centre_eV": -3.21, "lower_mark_eV": -6.0, "upper_mark_eV": -1.0}, "Rh 4d": {"electrons_per_atom": 8.5, "centre_eV": -2.62, "lower_mark_eV": -4.8, "upper_mark_eV": -1.1}, "Zn 3d": {"electrons_per_atom": 10.0, "centre_eV": -7.1, "lower_mark_eV": -7.3, "upper_mark_eV": -6.2}, "Al 3p": {"electrons_per_atom": 2.4, "centre_eV": -3.76, "lower_mark_eV": -6.9, "upper_mark_eV": -0.9}}, "states_at_the_fermi_level_per_eV_per_atom": 0.22, "mean_states_per_eV_per_atom_in_ranges_from_the_fermi_level": {"−1.5 to 0 eV": 0.72, "−0.3 to 0 eV": 0.27, "0 to 0.3 eV": 0.15, "0 to 1.5 eV": 0.31}, "shares_at_the_fermi_level_percent": {"Rh 4d": 61, "Hf 5d": 12, "Al 3p": 8, "Zn 3d": 1, "the rest": 19}, "states_at_the_fermi_level_per_eV_per_atom_of_its_element": {"Hf 5d": 0.2, "Rh 4d": 0.27, "Zn 3d": 0.006, "Al 3p": 0.13}}, "structure": {"cell": {"a": 4.291, "c": 6.147}, "sites": [["Hf", "1a", 0, 0, 0], ["Rh", "4i", 0, 0.5, 0.2623], ["Zn", "1b", 0, 0, 0.5], ["Zn", "1c", 0.5, 0.5, 0], ["Al", "1d", 0.5, 0.5, 0.5]], "relaxed_in": "r²SCAN", "starting_structure": "a calculated one from the Open Quantum Materials Database"}, "ground_state": {"method": "r²SCAN", "program": "our DFT code", "energy_above_hull_meV_per_atom": 0, "magnetic_order": "none"}, "notes_on_the_results": {"notes": ["Within 1.5 eV of the Fermi level the density of states, per eV and atom and averaged over about 0.1 eV, is highest (1.48) at the lower end of that range. Within 1.5 eV of the Fermi level it is lowest (0.14) at +0.20 eV."]}, "run_times": {"this_property": ["Our DFT code, r²SCAN single point with density of states (8 atoms, 384 k-points, 2,475-point k-mesh for the density of states): 32 s on 4 vCPUs (AMD EPYC)."]}}